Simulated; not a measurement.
{"material": "amorphous SiO₂/largely crystalline HfO₂ with an oxide layer of 75% P and 25% Nb", "family": "dipole layers between amorphous silica and largely crystalline hafnia", "design": {"dopant": "Nb", "codopant": "P", "share": 75}, "added_cations_1e14_per_cm2": {"Nb": 1.81, "P": 5.44}, "method": "Learned potentials made this structure. NEP89 quenched the two films, and PET-MAD relaxed them, and then, with every mass set to 25 u, melted the middle of the stack at 5000 K, held it at 3200 K for 4.5 ps, cooled it to 1400 K in 9 ps and then to 100 K, and relaxed it. r²SCAN at 500 eV (PAW, Γ point, dipole correction) then relaxed it for up to 12 steps, towards 0.12 eV/Å. Atoms tagged 0 stayed where the potentials put them, and those tagged 2 moved as one body. The undoped stacks' and crystalline oxides' values were calculated beforehand in the DFT code, with the same PAW files. A threshold shift is the vacuum step of a blank, which is the same stack with a layer of HfO₂, less this stack's. Each film's order is measured by the strongest Bragg peak of its outermost 12 cations, which is 1 in a perfect crystal. With only that many atoms, even a glass has a sizeable peak by chance. They are mostly atoms that are held during the melt, so either film can be less ordered nearer the layer. A cell counts only if a chain of bonds to oxygen joins the silica to the hafnia. By our own rule, a bond is within 1.25 times the sum of two covalent radii, or 3.1 Å for Ag, Cd, Hg, Tl, Pb, Bi and Po. This test wasn't applied to the blank's cells, or to those of the check against measurements. In trials with P alone, no chain of bonds joined the silica to the hafnia in 3 of 16 cells. The shift of such a cell is that of two separate faces with the oxide between them, and not of a bonded gate stack.", "check_against_measurements": "This method missed its check: for six elements, differences between mean shifts were 0.32 V off, where 0.25 was allowed and predicting no change gives 0.44. That supports a large change's direction, and not its size. The other quantities are unchecked. No measured shift was compared for Nb. No measured shift was compared for P.", "limits": "There is no silicon channel, gate metal or fixed charge, and the layer was put at the interface by hand. The potentials have no explicit long-range electrostatics. PET-MAD's energies favour large dipoles more than r²SCAN's do, so it probably exaggerates differences between layers. The slab's free faces can set its gap. The melt's height is fixed by an assumed volume for each oxide, which the added thickness mostly repeats.", "zero_of_the_shifts": "The blank only adds HfO₂ to HfO₂, which should shift nothing, yet its vacuum step lies 0.26 ± 0.05 V from that of the stack with no layer, for an unknown cause. So the zero of these shifts is unsure by about that much, and those from the blank were mostly more negative than the measured ones.", "threshold_shift_of_all_cells_V": {"mean": -0.595, "standard_error": 0.086, "cells": 114, "mean_from_the_stack_with_no_layer": -0.318}, "r2SCAN": {"vacuum_step_hafnia_less_silica_eV": -2.875, "slab_gap_eV": 2.492, "highest_filled_state_shares": {"Si": 0.07, "O": 0.93, "Hf": 0.0, "P": 0.0, "Nb": 0.0}, "lowest_empty_state_shares": {"Si": 0.0, "O": 0.38, "Hf": 0.6, "P": 0.0, "Nb": 0.01}, "threshold_shift_V": 1.042, "largest_force_left_eV_per_angstrom": 0.07, "dopants": {"Nb": {"effective_coordination_number": 4.41, "oxygen_bond_angstrom": 1.891, "share_of_its_oxygens_on_Si": 0.22, "share_of_its_oxygens_on_Hf": 0.33}, "P": {"effective_coordination_number": 3.94, "oxygen_bond_angstrom": 1.538, "share_of_its_oxygens_on_Si": 0.3, "share_of_its_oxygens_on_Hf": 0.48}}, "strongest_Bragg_peak_of_the_outermost": {"Hf": 1.0, "Si": 0.52}, "fewest_bonds_to_cut_to_part_the_films": 7, "Si_O_Si_bridges": 43, "oxygens_on_one_Si": 12, "O_O_bonds": 0}, "structure_from_the_learned_potentials": {"cell_angstrom": [10.5, 10.5, 30.0], "elements": "Si O O O O Si O Si O O O O O O O O Si O O O O Si Si O Si Si Si Si O O O O O O O O O Si O O O Si Si O O O Si O Si Si Si Si O O Si O O O O O O O Si Si O O Si Si O Si O O Hf O O O Hf O O Hf O Hf Hf Hf O O O Hf Hf Hf O O O O O O O O O O O Hf O Hf Hf O O O Hf Hf O Hf O Hf O O O O O Hf Hf O O O O O Hf O O O O Hf Hf O Hf O O O O O O O Hf Hf O O P O P O O P Nb O P O O O O O Nb O O O P O O O P O O O", "tags": "1111100110011010000000000111011101111111110010011001101101101011000000012121111111212112121212121221222211211111112122222122211122122111222212221111111111111111111111111111", "positions_angstrom": [[5.35, 4.964, 12.703], [5.261, 2.898, 9.679], [8.641, 1.291, 10.794], [3.936, 4.651, 11.763], [4.141, 0.376, 10.115], [8.188, 0.898, 6.692], [1.486, 5.811, 5.043], [6.116, 0.842, 13.193], [0.384, 8.25, 11.672], [5.612, 6.841, 7.039], [10.018, 4.666, 8.302], [7.8, 3.241, 9.368], [0.194, 6.639, 9.603], [2.063, 1.444, 7.663], [9.003, 8.896, 10.062], [3.98, 1.221, 5.714], [5.26, 0.381, 6.285], [0.76, 6.857, 7.358], [5.217, 0.581, 7.886], [10.128, 4.132, 5.796], [8.543, 2.496, 7.019], [6.962, 6.324, 7.838], [1.515, 7.2, 5.952], [6.756, 0.891, 5.88], [4.861, 9.972, 8.994], [2.504, 4.154, 11.044], [9.172, 2.492, 9.834], [9.371, 9.9, 16.77], [9.312, 0.175, 5.718], [5.316, 1.658, 12.029], [9.03, 7.147, 13.732], [1.297, 4.064, 12.248], [3.102, 7.544, 6.166], [2.206, 0.799, 16.772], [7.642, 0.347, 12.881], [5.005, 10.263, 13.723], [6.289, 9.421, 9.631], [10.214, 3.732, 12.281], [1.188, 10.337, 9.953], [10.302, 1.777, 8.903], [6.398, 5.416, 9.102], [9.032, 1.018, 12.329], [1.259, 4.335, 5.756], [4.125, 8.691, 8.301], [1.996, 4.889, 9.703], [7.865, 5.227, 6.973], [2.407, 1.551, 6.033], [8.637, 6.68, 11.337], [9.841, 7.534, 10.521], [0.943, 5.465, 8.179], [9.067, 4.085, 7.051], [7.779, 9.152, 9.008], [2.419, 9.944, 12.031], [0.387, 9.993, 7.582], [0.919, 9.792, 11.431], [9.665, 9.317, 15.298], [1.448, 0.438, 5.337], [9.411, 1.095, 16.692], [9.622, 2.381, 13.021], [7.754, 7.709, 8.271], [9.876, 3.612, 10.731], [8.077, 10.421, 8.037], [6.453, 3.997, 9.923], [4.406, 1.908, 10.649], [0.643, 8.482, 5.399], [5.111, 9.277, 5.96], [0.287, 9.986, 5.959], [4.492, 8.036, 6.844], [2.027, 2.975, 5.299], [0.948, 0.635, 8.583], [1.867, 4.512, 7.259], [2.216, 6.242, 17.68], [8.521, 9.802, 23.418], [9.183, 4.85, 12.956], [4.64, 9.795, 24.905], [6.32, 3.552, 19.92], [9.968, 1.101, 20.723], [0.448, 1.77, 18.634], [5.872, 0.996, 18.983], [2.292, 6.238, 19.654], [0.068, 9.484, 17.774], [4.567, 8.194, 20.762], [0.686, 1.041, 24.516], [1.844, 9.926, 18.531], [7.406, 1.053, 23.135], [0.771, 6.836, 20.717], [2.961, 8.217, 19.506], [5.938, 1.048, 24.529], [0.284, 8.031, 14.249], [3.278, 6.286, 23.424], [3.481, 9.823, 21.384], [1.831, 9.788, 24.943], [5.831, 8.097, 18.914], [4.64, 6.29, 24.906], [3.622, 6.357, 21.316], [1.833, 6.286, 24.943], [0.962, 4.584, 19.53], [7.086, 6.302, 24.957], [1.836, 2.787, 24.942], [2.81, 3.185, 17.653], [4.69, 4.546, 22.941], [0.688, 8.039, 24.52], [4.686, 1.043, 22.944], [0.688, 4.538, 24.519], [2.271, 2.946, 19.606], [2.986, 0.966, 19.431], [4.643, 2.798, 24.898], [0.478, 2.963, 16.358], [7.088, 2.582, 18.448], [9.796, 8.089, 20.866], [2.719, 4.493, 14.872], [4.574, 0.873, 20.718], [3.298, 6.876, 15.567], [9.998, 4.473, 20.92], [9.933, 1.053, 22.932], [3.787, 2.778, 21.216], [9.938, 8.047, 22.936], [4.691, 8.038, 22.946], [9.891, 9.802, 24.89], [5.937, 4.548, 24.531], [8.524, 6.302, 23.424], [8.099, 7.898, 19.631], [7.408, 8.05, 23.139], [7.086, 2.799, 24.951], [7.083, 9.799, 24.948], [8.382, 1.158, 19.37], [4.998, 4.635, 20.872], [5.906, 9.775, 20.875], [2.16, 1.038, 23.128], [9.892, 6.296, 24.897], [0.544, 9.835, 20.28], [8.522, 2.802, 23.42], [3.276, 9.789, 23.426], [8.67, 9.875, 21.246], [7.306, 9.948, 19.37], [1.815, 6.555, 13.618], [9.935, 4.55, 22.935], [2.164, 8.037, 23.134], [7.408, 4.555, 23.14], [2.16, 4.538, 23.129], [0.85, 2.588, 21.061], [9.894, 2.798, 24.892], [5.939, 8.046, 24.533], [3.276, 2.79, 23.421], [6.86, 6.061, 13.073], [2.925, 2.539, 10.844], [8.355, 6.167, 12.777], [3.583, 4.622, 19.536], [5.735, 2.912, 15.203], [7.171, 5.857, 18.354], [6.515, 1.773, 14.494], [10.1, 2.285, 17.406], [3.048, 10.407, 13.718], [4.371, 2.35, 15.556], [2.991, 5.871, 14.319], [7.938, 9.639, 17.468], [5.641, 4.007, 14.126], [6.472, 3.195, 16.52], [0.803, 7.217, 15.986], [6.386, 4.316, 11.523], [2.433, 2.452, 16.05], [1.951, 9.215, 14.516], [9.018, 3.236, 17.939], [2.598, 8.674, 17.074], [2.204, 7.298, 16.602], [8.816, 2.913, 21.266], [8.892, 6.161, 21.325], [10.335, 0.041, 12.383], [6.855, 6.956, 19.268], [4.373, 6.076, 13.618], [6.12, 6.456, 20.606], [2.371, 1.518, 14.097]]}, "structure_after_r2SCAN": {"cell_angstrom": [10.5, 10.5, 30.0], "elements": "Si O O O O Si O Si O O O O O O O O Si O O O O Si Si O Si Si Si Si O O O O O O O O O Si O O O Si Si O O O Si O Si Si Si Si O O Si O O O O O O O Si Si O O Si Si O Si O O Hf O O O Hf O O Hf O Hf Hf Hf O O O Hf Hf Hf O O O O O O O O O O O Hf O Hf Hf O O O Hf Hf O Hf O Hf O O O O O Hf Hf O O O O O Hf O O O O Hf Hf O Hf O O O O O O O Hf Hf O O P O P O O P Nb O P O O O O O Nb O O O P O O O P O O O", "tags": "1111100110011010000000000111011101111111110010011001101101101011000000012121111111212112121212121221222211211111112122222122211122122111222212221111111111111111111111111111", "positions_angstrom": [[5.396, 5.149, 12.613], [5.305, 2.932, 9.675], [8.744, 1.328, 10.846], [3.962, 4.774, 11.754], [4.178, 0.413, 10.117], [8.188, 0.898, 6.692], [1.486, 5.811, 5.043], [6.2, 0.991, 13.224], [0.484, 8.338, 11.647], [5.612, 6.841, 7.039], [10.018, 4.666, 8.302], [7.843, 3.261, 9.415], [0.245, 6.65, 9.614], [2.063, 1.444, 7.663], [9.045, 8.928, 10.03], [3.98, 1.221, 5.714], [5.26, 0.381, 6.285], [0.76, 6.857, 7.358], [5.217, 0.581, 7.886], [10.128, 4.132, 5.796], [8.543, 2.496, 7.019], [6.962, 6.324, 7.838], [1.515, 7.2, 5.952], [6.756, 0.891, 5.88], [4.861, 9.972, 8.994], [2.554, 4.22, 11.044], [9.228, 2.528, 9.86], [9.615, 10.4, 16.678], [9.312, 0.175, 5.718], [5.369, 1.718, 12.024], [9.174, 7.266, 13.763], [1.365, 4.164, 12.267], [3.102, 7.544, 6.166], [2.371, 1.341, 16.693], [7.711, 0.437, 12.946], [5.074, 10.492, 13.857], [6.296, 9.419, 9.63], [10.285, 3.816, 12.295], [1.217, 10.379, 9.956], [10.316, 1.792, 8.902], [6.407, 5.433, 9.096], [9.112, 1.084, 12.386], [1.259, 4.335, 5.756], [4.125, 8.691, 8.301], [2.022, 4.9, 9.69], [7.865, 5.227, 6.973], [2.407, 1.551, 6.033], [8.762, 6.774, 11.368], [9.928, 7.604, 10.502], [0.943, 5.465, 8.179], [9.067, 4.085, 7.051], [7.786, 9.153, 9.002], [2.49, 10.163, 12.027], [0.387, 9.993, 7.582], [1.002, 9.884, 11.445], [9.761, 9.694, 15.241], [1.448, 0.438, 5.337], [9.733, 1.584, 16.528], [9.729, 2.449, 13.046], [7.754, 7.709, 8.271], [9.939, 3.65, 10.753], [8.077, 10.421, 8.037], [6.49, 4.032, 9.916], [4.452, 1.943, 10.639], [0.643, 8.482, 5.399], [5.111, 9.277, 5.96], [0.287, 9.986, 5.959], [4.492, 8.036, 6.844], [2.027, 2.975, 5.299], [0.948, 0.635, 8.583], [1.867, 4.512, 7.259], [2.555, 6.81, 17.55], [8.889, 10.514, 23.272], [9.277, 4.945, 12.985], [5.008, 10.507, 24.758], [6.624, 4.228, 19.758], [10.298, 1.803, 20.543], [0.657, 2.435, 18.493], [6.145, 1.645, 18.857], [2.629, 6.915, 19.505], [0.325, 9.99, 17.68], [4.893, 8.882, 20.615], [1.054, 1.753, 24.369], [2.14, 10.531, 18.318], [7.774, 1.765, 22.989], [1.107, 7.549, 20.547], [3.309, 8.888, 19.334], [6.306, 1.76, 24.383], [0.328, 8.384, 14.172], [3.646, 6.998, 23.278], [3.793, 10.501, 21.241], [2.2, 10.5, 24.797], [6.15, 8.762, 18.818], [5.009, 7.002, 24.76], [3.953, 7.038, 21.165], [2.201, 6.998, 24.797], [1.288, 5.275, 19.397], [7.454, 7.014, 24.811], [2.204, 3.499, 24.796], [3.034, 3.768, 17.467], [5.059, 5.258, 22.795], [1.057, 8.751, 24.374], [5.055, 1.755, 22.797], [1.056, 5.251, 24.373], [2.577, 3.62, 19.423], [3.261, 1.622, 19.287], [5.012, 3.51, 24.752], [0.704, 3.508, 16.156], [7.348, 3.205, 18.292], [10.154, 8.816, 20.71], [2.921, 4.899, 14.793], [4.853, 1.558, 20.553], [3.488, 7.336, 15.363], [10.322, 5.186, 20.769], [10.302, 1.765, 22.785], [4.108, 3.468, 21.07], [10.306, 8.759, 22.79], [5.059, 8.75, 22.8], [10.259, 10.514, 24.743], [6.305, 5.26, 24.385], [8.892, 7.014, 23.278], [8.409, 8.594, 19.561], [7.777, 8.762, 22.992], [7.454, 3.512, 24.805], [7.451, 10.512, 24.802], [8.651, 1.84, 19.249], [5.31, 5.304, 20.711], [6.208, 10.468, 20.775], [2.528, 1.75, 22.981], [10.26, 7.009, 24.751], [0.862, 10.536, 20.124], [8.89, 3.515, 23.274], [3.645, 10.501, 23.28], [9.008, 10.589, 21.114], [7.605, 10.623, 19.286], [1.925, 6.897, 13.518], [10.303, 5.262, 22.789], [2.532, 8.749, 22.988], [7.776, 5.267, 22.994], [2.528, 5.25, 22.983], [1.175, 3.272, 20.901], [10.262, 3.51, 24.745], [6.307, 8.758, 24.387], [3.644, 3.502, 23.275], [6.991, 6.191, 13.05], [2.992, 2.602, 10.887], [8.483, 6.284, 12.805], [3.906, 5.283, 19.366], [5.89, 3.203, 15.11], [7.545, 6.561, 18.247], [6.663, 2.072, 14.397], [10.334, 2.834, 17.209], [3.134, 10.737, 13.683], [4.569, 2.623, 15.558], [3.14, 6.273, 14.177], [8.184, 10.254, 17.408], [5.656, 4.274, 14.054], [6.674, 3.616, 16.357], [1.005, 7.655, 15.907], [6.418, 4.434, 11.496], [2.638, 2.982, 15.875], [1.962, 9.624, 14.475], [9.223, 3.795, 17.645], [2.838, 9.2, 16.869], [2.436, 7.814, 16.428], [9.149, 3.625, 21.118], [9.241, 6.866, 21.193], [10.387, 0.043, 12.462], [7.192, 7.636, 19.171], [4.49, 6.401, 13.412], [6.453, 7.114, 20.494], [2.541, 1.902, 14.029]]}, "notes_on_the_results": {"note": "This is one small cell. Its step scatters from cell to cell by 0.6 to 1.2 V, depending on the layer, so only the mean of many is a prediction. A state's shares are as the DFT code divides it among the atoms, and another division would give other shares. In 30 of the 114 cells in the mean, cutting 3 bonds or fewer would part the two films. The other 84 have a mean shift of −0.62 ± 0.10 V."}, "run_times": ["melt and quench of 2 cells with the learned potential PET-MAD, 64 runs (172 atoms): 2,128 to 6,033 s each on 4 vCPUs (AMD EPYC, Intel Xeon).", "r²SCAN relaxation, 127 runs (172 atoms): 105 to 955 s each on 16 vCPUs (AMD EPYC, Intel Xeon).", "HSE06 single point, 3 runs (172 atoms): 422 to 523 s each on 16 vCPUs (AMD EPYC, Intel Xeon)."]}